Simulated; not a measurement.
{"formula": "WFeB", "space_group": "P-62m", "property": "Bader charges", "method": {"name": "r²SCAN, with Bader's analysis of the density", "program": "our DFT code", "known_error": "In our tests on over 100 crystals, our DFT code's and VASP's mean charges of an element differed by 0.01 e in the median, and by about 0.3 e at most, in perchlorates, where our DFT code's match a calculation with all the electrons."}, "notes": ["Sites are numbered by element in the order of the structure's list, and are given only where an element's atoms differ by 0.05 e or more.", "A Bader charge is not an oxidation state: in a salt it's usually smaller, and in an alloy it also counts how the atoms share the space.", "Our own script averages the atoms' charges, and gives any maximum of the density on a bond between two like atoms of a non-metal or metalloid to those atoms.", "Electrons between the atoms, as in an electride, count as an atom's unless the density has a maximum there.", "The values leave out spin–orbit coupling.", "The remaining notes are on the crystal's structure and ground state.", "r²SCAN puts the magnetic metals Cr, Fe and Co too low in energy beside many of their compounds, so one that has been made can seem unstable, most of all where that element is among its competing phases.", "r²SCAN can give a metal moments that are too large, or that the real one lacks, and can choose the wrong order."], "caution": "The crystal's structure or ground state is in some doubt; see the notes after the results.", "values": {"mean_charges_e": {"W": 0.88, "Fe": 0.12, "B": -1.0}, "charges_of_unlike_sites_e": {"B1": -0.83, "B2": -1.09}, "mean_basin_volumes_Å3": {"W": 12.9, "Fe": 9.5, "B": 8.9}}, "structure": {"cell": {"a": 5.912, "c": 3.097}, "sites": [["W", "3f", 0.4088, 0, 0], ["Fe", "3g", 0.7509, 0, 0.5], ["B", "1a", 0, 0, 0], ["B", "2d", "1/3", "2/3", 0.5]], "relaxed_in": "r²SCAN", "starting_structure": "a calculated one from the Open Quantum Materials Database"}, "ground_state": {"method": "r²SCAN", "program": "our DFT code", "energy_above_hull_meV_per_atom": 29, "magnetic_order": "antiferromagnetic"}, "notes_on_the_results": {"notes": ["The remaining notes are on the crystal's structure and ground state.", "Another structure of this formula, one from the Materials Project in space group Pnma, lies 15 meV per atom below the crystal.", "A non-collinear magnetic order, of which none was calculated, is likely to be lower.", "In its magnetic order, a distortion shifts atoms by up to 0.01 Å, which is averaged out in the structure that is given."]}, "run_times": {"this_property": ["Our DFT code, r²SCAN single point with Bader charges (18 atoms, 800 k-points, spin-polarised): 5.1 min on 16 vCPUs (Intel Xeon)."]}}